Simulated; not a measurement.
{"formula": "TaOBrCl2", "space_group": "C2/m", "property": "Bader charges", "method": {"name": "r²SCAN+rVV10, with Bader's analysis of the density", "program": "our DFT code", "known_error": "In our tests on over 100 crystals, our DFT code's and VASP's mean charges of an element differed by 0.01 e in the median, and by about 0.3 e at most, in perchlorates, where our DFT code's match a calculation with all the electrons."}, "notes": ["Sites are numbered by element in the order of the structure's list, and are given only where an element's atoms differ by 0.05 e or more.", "A Bader charge is not an oxidation state: in a salt it's usually smaller, and in an alloy it also counts how the atoms share the space.", "Our own script averages the atoms' charges, and gives any maximum of the density on a bond between two like atoms of a non-metal or metalloid to those atoms.", "The values leave out spin–orbit coupling.", "The remaining notes are on the crystal's structure and ground state.", "The gap of a halide in r²SCAN+rVV10 is typically 25 to 35% too narrow, by our tests."], "structure": {"cell": {"a": 12.993, "b": 3.799, "c": 11.258, "beta": 121.16}, "sites": [["Ta", "4i", 0.127, 0, 0.1947], ["O", "4i", 0.3869, 0, 0.8275], ["Br", "4i", 0.3438, 0, 0.3011], ["Cl", "4i", 0.1022, 0, 0.9549], ["Cl", "4i", 0.1135, 0, 0.3884]], "relaxed_in": "r²SCAN+rVV10", "starting_structure": "a calculated one from the Open Quantum Materials Database"}, "values": {"mean_charges_e": {"Ta": 2.71, "O": -1.17, "Br": -0.42, "Cl": -0.56}, "charges_of_unlike_sites_e": {"Cl1": -0.61, "Cl2": -0.51}, "mean_basin_volumes_Å3": {"Ta": 10.6, "O": 14.4, "Br": 35.8, "Cl": 29.0}}, "ground_state": {"method": "r²SCAN+rVV10", "program": "our DFT code", "energy_above_hull_meV_per_atom": 0, "magnetic_order": "none"}, "run_times": {"this_property": ["Our DFT code, r²SCAN+rVV10 single point with Bader charges (10 atoms, 160 k-points): 36 s on 4 vCPUs (Intel Xeon)."]}}